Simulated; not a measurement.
{"material": "amorphous Be₀.₆Hf₀.₄O₁.₄ on 4H-SiC", "family": "amorphous insulators on GaN and silicon carbide", "design": {"channel": "4H-SiC", "host": "Be", "guest": "Hf", "share": 0.4, "nitrogen": 0}, "what": "one periodic stack of amorphous Be₀.₆Hf₀.₄O₁.₄ and 4H-SiC(0001), with two interfaces", "formula": "Be27Hf18C120H24O75Si120", "method": "Quenched from the melt with the learned potential PET-MAD, and partly relaxed in r²SCAN with the channel's inner planes held. The barriers use this stack's line-up, HSE06 edges for the channel, and dielectric-dependent PBE0 edges for the vibrating glass. The channel is two mirrored halves, whose backs are capped with hydrogen and face each other across a gap.", "check_against_measurements": {"summary": "Barriers for holes were compared with 18 photoemission values from three groups, mostly of simple oxides on GaN. A change of insulator within one group's values was 0.63 eV off, against 1.03 eV for predicting no change, but among the metal oxides alone it was hardly better than predicting no change. Barriers for electrons failed the same check (1.6 eV off, no better than no change), and oxynitrides, the interface's own dipole and the other properties are unchecked.", "properties": {"barrier for holes": {"bar": "missed, with an error in a change of 0.63 eV, where 0.5 was allowed and predicting no change gives 1.03", "least_change_taken_as_resolved": "0.65 eV"}}, "failed": {"barrier for electrons": "an error in a change of 1.63 eV, against a bar of 0.50 and 1.60 for predicting no change"}}, "known_limit": "Against 12 measured cases on GaN and SiC, ten of this method's conduction edges were within about 0.8 eV, as often high as low. MgO's was about 3 eV too low, and that of an oxide of Al and Ti 1.5 eV too high. So a change in the barrier for electrons between insulators was no better than predicting none.", "caveats": ["By our own rule, a cell is partly crystallised if its cations' strongest Bragg peak is over half a perfect crystal's. Glassy ones have 0.15 to 0.4 of it, and some lie between.", "The hybrid's gaps of these glasses can miss those of real films by about 2 eV either way. Silica's is 9.9 eV against a measured 8.9 (Afanas'ev and Stesmans, 2000), and MgO's barriers on GaN are 2.3 eV for holes and 0.1 for electrons, against a measured 1.2 and 2.8 (Supardan and colleagues, 2019)."], "quench_ps": 13.8, "partly_crystallised": false, "strongest_bragg_peak_of_the_cations": 0.206, "barriers_ev": {"electrons": 1.682, "holes": 2.133}, "r2scan_gap_at_one_k_point_ev": 3.051, "largest_force_left_ev_angstrom": 0.073, "structure_from_learned_potential": {"lattice_angstrom": [[9.228, 5.328, 0.0], [-9.228, 5.328, 0.0], [0.0, 0.0, 42.623]], "sites_fractional": [["Si", 0.0012, 0.4963, 0.6411], ["Si", 0.1706, 0.8295, 0.6432], ["Si", 1.0, 0.9926, 0.6441], ["Si", 0.17, 0.3275, 0.6432], ["Si", 0.3347, 0.6645, 0.6442], ["Si", 0.3319, 0.1634, 0.645], ["Si", 0.5026, 0.5035, 0.6423], ["Si", 0.6667, 0.8349, 0.6426], ["Si", 0.5019, 0.001, 0.6421], ["Si", 0.666, 0.3323, 0.6418], ["Si", 0.8319, 0.6588, 0.6437], ["Si", 0.8446, 0.1655, 0.643], ["C", 0.1697, 0.6644, 0.628], ["C", 0.3349, 0.0004, 0.6285], ["C", 0.1661, 0.1601, 0.6285], ["C", 0.3338, 0.4981, 0.6289], ["C", 0.4988, 0.8323, 0.6281], ["C", 0.4977, 0.332, 0.6287], ["C", 0.6698, 0.6685, 0.6281], ["C", 0.8361, 0.9968, 0.6282], ["C", 0.6733, 0.1667, 0.6293], ["C", 0.8335, 0.4963, 0.6272], ["C", 0.0005, 0.8274, 0.63], ["C", 0.0053, 0.3308, 0.6278], ["Si", 0.1678, 0.6667, 0.5839], ["Si", 0.3333, 0.0003, 0.5841], ["Si", 0.1666, 0.1653, 0.5842], ["Si", 0.3331, 0.4996, 0.5841], ["Si", 0.4992, 0.8328, 0.5839], ["Si", 0.4988, 0.3329, 0.5841], ["Si", 0.6674, 0.6672, 0.5839], ["Si", 0.8339, 0.9994, 0.5839], ["Si", 0.6683, 0.1668, 0.5841], ["Si", 0.8331, 0.4996, 0.5835], ["Si", 0.9998, 0.8323, 0.5845], ["Si", 0.0009, 0.3325, 0.5837], ["C", 0.1667, 0.5, 0.5692], ["C", 0.3333, 0.8333, 0.5692], ["C", 0.1667, 1.0, 0.5692], ["C", 0.3333, 0.3333, 0.5692], ["C", 0.5, 0.6667, 0.5692], ["C", 0.5, 0.1667, 0.5692], ["C", 0.6667, 0.5, 0.5692], ["C", 0.8333, 0.8333, 0.5692], ["C", 0.6667, 1.0, 0.5692], ["C", 0.8333, 0.3333, 0.5692], ["C", 0.0, 0.6667, 0.5692], ["C", 0.0, 0.1667, 0.5692], ["Si", 0.1667, 0.5, 0.5248], ["Si", 0.3333, 0.8333, 0.5248], ["Si", 0.1667, 1.0, 0.5248], ["Si", 0.3333, 0.3333, 0.5248], ["Si", 0.5, 0.6667, 0.5248], ["Si", 0.5, 0.1667, 0.5248], ["Si", 0.6667, 0.5, 0.5248], ["Si", 0.8333, 0.8333, 0.5248], ["Si", 0.6667, 1.0, 0.5248], ["Si", 0.8333, 0.3333, 0.5248], ["Si", 0.0, 0.6667, 0.5248], ["Si", 0.0, 0.1667, 0.5248], ["C", 0.1667, 0.6667, 0.51], ["C", 0.3333, 0.0, 0.51], ["C", 0.1667, 0.1667, 0.51], ["C", 0.3333, 0.5, 0.51], ["C", 0.5, 0.8333, 0.51], ["C", 0.5, 0.3333, 0.51], ["C", 0.6667, 0.6667, 0.51], ["C", 0.8333, 0.0, 0.51], ["C", 0.6667, 0.1667, 0.51], ["C", 0.8333, 0.5, 0.51], ["C", 0.0, 0.8333, 0.51], ["C", 0.0, 0.3333, 0.51], ["Si", 0.1667, 0.6667, 0.4657], ["Si", 0.3333, 0.0, 0.4657], ["Si", 0.1667, 0.1667, 0.4657], ["Si", 0.3333, 0.5, 0.4657], ["Si", 0.5, 0.8333, 0.4657], ["Si", 0.5, 0.3333, 0.4657], ["Si", 0.6667, 0.6667, 0.4657], ["Si", 0.8333, 0.0, 0.4657], ["Si", 0.6667, 0.1667, 0.4657], ["Si", 0.8333, 0.5, 0.4657], ["Si", 0.0, 0.8333, 0.4657], ["Si", 0.0, 0.3333, 0.4657], ["C", 1.0, 0.5, 0.4511], ["C", 0.1667, 0.8333, 0.4511], ["C", 0.0, 0.0, 0.4511], ["C", 0.1667, 0.3333, 0.4511], ["C", 0.3333, 0.6667, 0.4511], ["C", 0.3333, 0.1667, 0.4511], ["C", 0.5, 0.5, 0.4511], ["C", 0.6667, 0.8333, 0.4511], ["C", 0.5, 1.0, 0.4511], ["C", 0.6667, 0.3333, 0.4511], ["C", 0.8333, 0.6667, 0.4511], ["C", 0.8333, 0.1667, 0.4511], ["Si", 1.0, 0.5, 0.4067], ["Si", 0.1667, 0.8333, 0.4067], ["Si", 0.0, 0.0, 0.4067], ["Si", 0.1667, 0.3333, 0.4067], ["Si", 0.3333, 0.6667, 0.4067], ["Si", 0.3333, 0.1667, 0.4067], ["Si", 0.5, 0.5, 0.4067], ["Si", 0.6667, 0.8333, 0.4067], ["Si", 0.5, 1.0, 0.4067], ["Si", 0.6667, 0.3333, 0.4067], ["Si", 0.8333, 0.6667, 0.4067], ["Si", 0.8333, 0.1667, 0.4067], ["C", 0.1667, 0.6667, 0.3919], ["C", 0.3333, 0.0, 0.3919], ["C", 0.1667, 0.1667, 0.3919], ["C", 0.3333, 0.5, 0.3919], ["C", 0.5, 0.8333, 0.3919], ["C", 0.5, 0.3333, 0.3919], ["C", 0.6667, 0.6667, 0.3919], ["C", 0.8333, 0.0, 0.3919], ["C", 0.6667, 0.1667, 0.3919], ["C", 0.8333, 0.5, 0.3919], ["C", 0.0, 0.8333, 0.3919], ["C", 0.0, 0.3333, 0.3919], ["H", 0.1667, 0.6667, 0.3668], ["H", 0.3333, 0.0, 0.3668], ["H", 0.1667, 0.1667, 0.3668], ["H", 0.3333, 0.5, 0.3668], ["H", 0.5, 0.8333, 0.3668], ["H", 0.5, 0.3333, 0.3668], ["H", 0.6667, 0.6667, 0.3668], ["H", 0.8333, 0.0, 0.3668], ["H", 0.6667, 0.1667, 0.3668], ["H", 0.8333, 0.5, 0.3668], ["H", 0.0, 0.8333, 0.3668], ["H", 0.0, 0.3333, 0.3668], ["Si", 0.0046, 0.5108, 0.999], ["Si", 0.1696, 0.8383, 0.9999], ["Si", 0.0002, 0.0043, 0.998], ["Si", 0.1667, 0.3389, 0.9983], ["Si", 0.3356, 0.6751, 0.001], ["Si", 0.3351, 0.1727, 0.9988], ["Si", 0.5039, 0.5026, 0.9991], ["Si", 0.6673, 0.8353, 0.0005], ["Si", 0.5046, 0.0053, 0.001], ["Si", 0.6661, 0.3353, 0.0015], ["Si", 0.837, 0.672, 0.0017], ["Si", 0.8335, 0.1743, 0.9992], ["C", 0.1686, 0.6727, 0.0157], ["C", 0.3356, 0.0052, 0.0139], ["C", 0.1669, 0.1711, 0.0129], ["C", 0.3356, 0.5043, 0.0132], ["C", 0.5028, 0.8379, 0.0154], ["C", 0.5002, 0.3362, 0.0154], ["C", 0.6682, 0.6691, 0.0148], ["C", 0.835, 0.006, 0.0137], ["C", 0.669, 0.1709, 0.0156], ["C", 0.835, 0.503, 0.0146], ["C", 0.0038, 0.8405, 0.0148], ["C", 0.0017, 0.3403, 0.0135], ["Si", 0.1667, 0.6675, 0.0594], ["Si", 0.3335, 0.0009, 0.0588], ["Si", 0.1665, 0.1673, 0.0582], ["Si", 0.3335, 0.5003, 0.0584], ["Si", 0.5004, 0.8341, 0.0594], ["Si", 0.4997, 0.3337, 0.0592], ["Si", 0.6666, 0.6667, 0.0591], ["Si", 0.834, 0.0013, 0.0585], ["Si", 0.6672, 0.1671, 0.0595], ["Si", 0.8339, 0.5003, 0.0591], ["Si", 0.001, 0.8352, 0.059], ["Si", 0.0004, 0.3347, 0.0585], ["C", 0.1667, 0.5, 0.0737], ["C", 0.3333, 0.8333, 0.0737], ["C", 0.1667, 1.0, 0.0737], ["C", 0.3333, 0.3333, 0.0737], ["C", 0.5, 0.6667, 0.0737], ["C", 0.5, 0.1667, 0.0737], ["C", 0.6667, 0.5, 0.0737], ["C", 0.8333, 0.8333, 0.0737], ["C", 0.6667, 1.0, 0.0737], ["C", 0.8333, 0.3333, 0.0737], ["C", 0.0, 0.6667, 0.0737], ["C", 0.0, 0.1667, 0.0737], ["Si", 0.1667, 0.5, 0.1181], ["Si", 0.3333, 0.8333, 0.1181], ["Si", 0.1667, 1.0, 0.1181], ["Si", 0.3333, 0.3333, 0.1181], ["Si", 0.5, 0.6667, 0.1181], ["Si", 0.5, 0.1667, 0.1181], ["Si", 0.6667, 0.5, 0.1181], ["Si", 0.8333, 0.8333, 0.1181], ["Si", 0.6667, 1.0, 0.1181], ["Si", 0.8333, 0.3333, 0.1181], ["Si", 0.0, 0.6667, 0.1181], ["Si", 0.0, 0.1667, 0.1181], ["C", 0.1667, 0.6667, 0.1329], ["C", 0.3333, 0.0, 0.1329], ["C", 0.1667, 0.1667, 0.1329], ["C", 0.3333, 0.5, 0.1329], ["C", 0.5, 0.8333, 0.1329], ["C", 0.5, 0.3333, 0.1329], ["C", 0.6667, 0.6667, 0.1329], ["C", 0.8333, 0.0, 0.1329], ["C", 0.6667, 0.1667, 0.1329], ["C", 0.8333, 0.5, 0.1329], ["C", 0.0, 0.8333, 0.1329], ["C", 0.0, 0.3333, 0.1329], ["Si", 0.1667, 0.6667, 0.1772], ["Si", 0.3333, 0.0, 0.1772], ["Si", 0.1667, 0.1667, 0.1772], ["Si", 0.3333, 0.5, 0.1772], ["Si", 0.5, 0.8333, 0.1772], ["Si", 0.5, 0.3333, 0.1772], ["Si", 0.6667, 0.6667, 0.1772], ["Si", 0.8333, 0.0, 0.1772], ["Si", 0.6667, 0.1667, 0.1772], ["Si", 0.8333, 0.5, 0.1772], ["Si", 0.0, 0.8333, 0.1772], ["Si", 0.0, 0.3333, 0.1772], ["C", 1.0, 0.5, 0.1919], ["C", 0.1667, 0.8333, 0.1919], ["C", 0.0, 0.0, 0.1919], ["C", 0.1667, 0.3333, 0.1919], ["C", 0.3333, 0.6667, 0.1919], ["C", 0.3333, 0.1667, 0.1919], ["C", 0.5, 0.5, 0.1919], ["C", 0.6667, 0.8333, 0.1919], ["C", 0.5, 1.0, 0.1919], ["C", 0.6667, 0.3333, 0.1919], ["C", 0.8333, 0.6667, 0.1919], ["C", 0.8333, 0.1667, 0.1919], ["Si", 1.0, 0.5, 0.2363], ["Si", 0.1667, 0.8333, 0.2363], ["Si", 0.0, 0.0, 0.2363], ["Si", 0.1667, 0.3333, 0.2363], ["Si", 0.3333, 0.6667, 0.2363], ["Si", 0.3333, 0.1667, 0.2363], ["Si", 0.5, 0.5, 0.2363], ["Si", 0.6667, 0.8333, 0.2363], ["Si", 0.5, 1.0, 0.2363], ["Si", 0.6667, 0.3333, 0.2363], ["Si", 0.8333, 0.6667, 0.2363], ["Si", 0.8333, 0.1667, 0.2363], ["C", 0.1667, 0.6667, 0.2511], ["C", 0.3333, 0.0, 0.2511], ["C", 0.1667, 0.1667, 0.2511], ["C", 0.3333, 0.5, 0.2511], ["C", 0.5, 0.8333, 0.2511], ["C", 0.5, 0.3333, 0.2511], ["C", 0.6667, 0.6667, 0.2511], ["C", 0.8333, 0.0, 0.2511], ["C", 0.6667, 0.1667, 0.2511], ["C", 0.8333, 0.5, 0.2511], ["C", 0.0, 0.8333, 0.2511], ["C", 0.0, 0.3333, 0.2511], ["H", 0.1667, 0.6667, 0.2762], ["H", 0.3333, 0.0, 0.2762], ["H", 0.1667, 0.1667, 0.2762], ["H", 0.3333, 0.5, 0.2762], ["H", 0.5, 0.8333, 0.2762], ["H", 0.5, 0.3333, 0.2762], ["H", 0.6667, 0.6667, 0.2762], ["H", 0.8333, 0.0, 0.2762], ["H", 0.6667, 0.1667, 0.2762], ["H", 0.8333, 0.5, 0.2762], ["H", 0.0, 0.8333, 0.2762], ["H", 0.0, 0.3333, 0.2762], ["O", 0.1782, 0.5294, 0.8031], ["Be", 0.8472, 0.6342, 0.7211], ["Be", 0.875, 0.3355, 0.7488], ["Hf", 0.8643, 0.3413, 0.8774], ["Be", 0.8683, 0.2382, 0.8011], ["O", 0.5069, 0.0153, 0.6808], ["O", 0.0322, 0.0977, 0.8417], ["O", 0.9626, 0.7105, 0.9135], ["Hf", 0.0013, 0.5363, 0.8115], ["O", 0.7794, 0.9777, 0.7425], ["O", 0.1681, 0.3011, 0.6816], ["Be", 0.7289, 0.8107, 0.7361], ["O", 0.8648, 0.9207, 0.7967], ["O", 0.8005, 0.9816, 0.9201], ["Hf", 0.1742, 0.3348, 0.7599], ["Be", 0.1932, 0.0703, 0.754], ["Be", 0.6522, 0.9261, 0.937], ["O", 0.0991, 0.74, 0.7912], ["O", 0.8242, 0.1881, 0.9605], ["Hf", 0.9926, 0.175, 0.9249], ["O", 0.1948, 0.8316, 0.849], ["O", 0.6653, 0.8254, 0.9626], ["O", 0.5367, 0.5989, 0.847], ["O", 0.3797, 0.5476, 0.9098], ["O", 0.2773, 0.5501, 0.7445], ["Be", 0.2067, 0.214, 0.8666], ["O", 0.6502, 0.6603, 0.9105], ["O", 0.5211, 0.8728, 0.9133], ["O", 0.3558, 0.0627, 0.9081], ["O", 0.12, 0.1598, 0.7295], ["O", 0.0237, 0.3721, 0.7357], ["Hf", 0.5624, 0.9541, 0.8251], ["O", 0.6415, 0.5944, 0.7829], ["Be", 0.0264, 0.0674, 0.8052], ["O", 0.8471, 0.7784, 0.7286], ["O", 0.1846, 0.8274, 0.6812], ["O", 0.9331, 0.3131, 0.8338], ["O", 0.8676, 0.1529, 0.6816], ["Hf", 0.5369, 0.7293, 0.8839], ["Hf", 0.3312, 0.5207, 0.8301], ["Be", 0.3098, 0.1804, 0.9218], ["O", 0.2248, 0.7108, 0.9054], ["Hf", 0.6862, 0.0384, 0.7108], ["Be", 0.33, 0.2245, 0.8123], ["Be", 0.5012, 0.5076, 0.9228], ["O", 0.5149, 0.0079, 0.9626], ["O", 0.7133, 0.3782, 0.8589], ["O", 0.9845, 0.1905, 0.7849], ["O", 0.993, 0.0046, 0.9591], ["Hf", 0.1299, 0.5725, 0.7154], ["O", 0.5388, 0.0699, 0.8562], ["O", 0.513, 0.4833, 0.9611], ["Hf", 0.5224, 0.2311, 0.8756], ["Hf", 0.8401, 0.813, 0.9283], ["O", 0.6468, 0.839, 0.6809], ["O", 0.6979, 0.2364, 0.9086], ["O", 0.6498, 0.3458, 0.6797], ["Be", 0.2279, 0.8514, 0.8124], ["O", 0.3452, 0.6576, 0.6832], ["O", 0.9987, 0.9954, 0.6833], ["O", 0.3443, 0.2192, 0.85], ["O", 0.8081, 0.6262, 0.6815], ["Be", 0.8308, 0.0307, 0.7784], ["Hf", 0.3538, 0.9001, 0.93], ["Be", 0.4202, 0.094, 0.781], ["Be", 0.9904, 0.9032, 0.7156], ["O", 0.5035, 0.9493, 0.7366], ["O", 0.184, 0.1088, 0.79], ["O", 0.1939, 0.3577, 0.8558], ["O", 0.1678, 0.8317, 0.9608], ["O", 0.919, 0.8883, 0.8824], ["O", 0.3418, 0.3913, 0.7952], ["Hf", 0.9954, 0.7569, 0.8679], ["Be", 0.2718, 0.2554, 0.7057], ["O", 0.5587, 0.7148, 0.7316], ["O", 0.3517, 0.1919, 0.9605], ["O", 0.8664, 0.3749, 0.783], ["O", 0.3629, 0.7081, 0.855], ["O", 0.12, 0.9163, 0.7361], ["Hf", 0.3331, 0.9648, 0.7137], ["Be", 0.5113, 0.333, 0.9494], ["O", 0.8593, 0.6772, 0.8329], ["O", 0.004, 0.4908, 0.6786], ["O", 0.3864, 0.9474, 0.7984], ["O", 0.4759, 0.3416, 0.9131], ["Be", 0.0254, 0.2427, 0.8492], ["O", 0.8598, 0.6845, 0.9638], ["Hf", 0.4229, 0.7504, 0.7577], ["O", 0.6787, 0.4662, 0.7286], ["Be", 0.0297, 0.1547, 0.6968], ["O", 0.5215, 0.5295, 0.6811], ["O", 0.3629, 0.3613, 0.7339], ["O", 0.9801, 0.6201, 0.7339], ["Be", 0.0946, 0.763, 0.7535], ["O", 0.7246, 0.0806, 0.7978], ["Be", 0.2245, 0.7125, 0.8676], ["Hf", 0.7169, 0.7322, 0.8173], ["O", 0.6951, 0.8881, 0.8518], ["O", 0.0193, 0.5432, 0.9607], ["O", 0.4804, 0.2464, 0.7959], ["Be", 0.6926, 0.3385, 0.7133], ["O", 0.7368, 0.2384, 0.7283], ["O", 0.5108, 0.76, 0.7993], ["O", 0.1712, 0.1804, 0.905], ["O", 0.2479, 0.7721, 0.7392], ["Be", 0.7138, 0.2343, 0.9438], ["Be", 0.5107, 0.6754, 0.6957], ["Be", 0.8842, 0.0042, 0.8646], ["O", 0.3301, 0.6877, 0.9629], ["Be", 0.648, 0.4979, 0.6923], ["O", 0.6505, 0.3204, 0.9628], ["Be", 0.0016, 0.6789, 0.9475], ["Hf", 0.5193, 0.4052, 0.7649], ["O", 0.3236, 0.1566, 0.6843], ["Hf", 0.2051, 0.5353, 0.9307], ["O", 0.3682, 0.1101, 0.7475], ["O", 0.1547, 0.3447, 0.9594], ["O", 0.9132, 0.1634, 0.8793], ["O", 0.0201, 0.3796, 0.9118], ["O", 0.0245, 0.5665, 0.8603]]}, "structure_after_r2scan": {"lattice_angstrom": [[9.228, 5.328, 0.0], [-9.228, 5.328, 0.0], [0.0, 0.0, 42.623]], "sites_fractional": [["Si", 0.9988, 0.4948, 0.6411], ["Si", 0.1676, 0.8274, 0.6431], ["Si", 0.9968, 0.9909, 0.6438], ["Si", 0.1669, 0.3257, 0.643], ["Si", 0.3314, 0.6623, 0.6442], ["Si", 0.3291, 0.1617, 0.6447], ["Si", 0.5, 0.5021, 0.6423], ["Si", 0.6639, 0.8333, 0.6428], ["Si", 0.4988, 0.9993, 0.642], ["Si", 0.6638, 0.331, 0.6419], ["Si", 0.8291, 0.6572, 0.6437], ["Si", 0.8411, 0.164, 0.6429], ["C", 0.167, 0.6627, 0.628], ["C", 0.3323, 0.9987, 0.6285], ["C", 0.1636, 0.1588, 0.6284], ["C", 0.3313, 0.4962, 0.6289], ["C", 0.4964, 0.8307, 0.6282], ["C", 0.4957, 0.3307, 0.6287], ["C", 0.6675, 0.6673, 0.6281], ["C", 0.8332, 0.9954, 0.6282], ["C", 0.6704, 0.1653, 0.6294], ["C", 0.8315, 0.4951, 0.6273], ["C", 0.998, 0.826, 0.6299], ["C", 0.0026, 0.3295, 0.6278], ["Si", 0.1674, 0.6663, 0.5839], ["Si", 0.3329, 0.0, 0.5841], ["Si", 0.1661, 0.165, 0.5842], ["Si", 0.3326, 0.4992, 0.5842], ["Si", 0.4987, 0.8325, 0.584], ["Si", 0.4984, 0.3327, 0.5841], ["Si", 0.6672, 0.6672, 0.584], ["Si", 0.8334, 0.999, 0.5839], ["Si", 0.668, 0.1667, 0.5842], ["Si", 0.8329, 0.4994, 0.5836], ["Si", 0.9992, 0.8319, 0.5845], ["Si", 0.0005, 0.3322, 0.5837], ["C", 0.1667, 0.5, 0.5692], ["C", 0.3333, 0.8333, 0.5692], ["C", 0.1667, 1.0, 0.5692], ["C", 0.3333, 0.3333, 0.5692], ["C", 0.5, 0.6667, 0.5692], ["C", 0.5, 0.1667, 0.5692], ["C", 0.6667, 0.5, 0.5692], ["C", 0.8333, 0.8333, 0.5692], ["C", 0.6667, 1.0, 0.5692], ["C", 0.8333, 0.3333, 0.5692], ["C", 0.0, 0.6667, 0.5692], ["C", 0.0, 0.1667, 0.5692], ["Si", 0.1667, 0.5, 0.5248], ["Si", 0.3333, 0.8333, 0.5248], ["Si", 0.1667, 1.0, 0.5248], ["Si", 0.3333, 0.3333, 0.5248], ["Si", 0.5, 0.6667, 0.5248], ["Si", 0.5, 0.1667, 0.5248], ["Si", 0.6667, 0.5, 0.5248], ["Si", 0.8333, 0.8333, 0.5248], ["Si", 0.6667, 1.0, 0.5248], ["Si", 0.8333, 0.3333, 0.5248], ["Si", 0.0, 0.6667, 0.5248], ["Si", 0.0, 0.1667, 0.5248], ["C", 0.1667, 0.6667, 0.51], ["C", 0.3333, 0.0, 0.51], ["C", 0.1667, 0.1667, 0.51], ["C", 0.3333, 0.5, 0.51], ["C", 0.5, 0.8333, 0.51], ["C", 0.5, 0.3333, 0.51], ["C", 0.6667, 0.6667, 0.51], ["C", 0.8333, 0.0, 0.51], ["C", 0.6667, 0.1667, 0.51], ["C", 0.8333, 0.5, 0.51], ["C", 0.0, 0.8333, 0.51], ["C", 0.0, 0.3333, 0.51], ["Si", 0.1667, 0.6667, 0.4657], ["Si", 0.3333, 0.0, 0.4657], ["Si", 0.1667, 0.1667, 0.4657], ["Si", 0.3333, 0.5, 0.4657], ["Si", 0.5, 0.8333, 0.4657], ["Si", 0.5, 0.3333, 0.4657], ["Si", 0.6667, 0.6667, 0.4657], ["Si", 0.8333, 0.0, 0.4657], ["Si", 0.6667, 0.1667, 0.4657], ["Si", 0.8333, 0.5, 0.4657], ["Si", 0.0, 0.8333, 0.4657], ["Si", 0.0, 0.3333, 0.4657], ["C", 1.0, 0.5, 0.4511], ["C", 0.1667, 0.8333, 0.4511], ["C", 0.0, 0.0, 0.4511], ["C", 0.1667, 0.3333, 0.4511], ["C", 0.3333, 0.6667, 0.4511], ["C", 0.3333, 0.1667, 0.4511], ["C", 0.5, 0.5, 0.4511], ["C", 0.6667, 0.8333, 0.4511], ["C", 0.5, 1.0, 0.4511], ["C", 0.6667, 0.3333, 0.4511], ["C", 0.8333, 0.6667, 0.4511], ["C", 0.8333, 0.1667, 0.4511], ["Si", 1.0, 0.5, 0.4067], ["Si", 0.1667, 0.8333, 0.4067], ["Si", 0.0, 0.0, 0.4067], ["Si", 0.1667, 0.3333, 0.4067], ["Si", 0.3333, 0.6667, 0.4067], ["Si", 0.3333, 0.1667, 0.4067], ["Si", 0.5, 0.5, 0.4067], ["Si", 0.6667, 0.8333, 0.4067], ["Si", 0.5, 1.0, 0.4067], ["Si", 0.6667, 0.3333, 0.4067], ["Si", 0.8333, 0.6667, 0.4067], ["Si", 0.8333, 0.1667, 0.4067], ["C", 0.1667, 0.6667, 0.3919], ["C", 0.3333, 0.0, 0.3919], ["C", 0.1667, 0.1667, 0.3919], ["C", 0.3333, 0.5, 0.3919], ["C", 0.5, 0.8333, 0.3919], ["C", 0.5, 0.3333, 0.3919], ["C", 0.6667, 0.6667, 0.3919], ["C", 0.8333, 0.0, 0.3919], ["C", 0.6667, 0.1667, 0.3919], ["C", 0.8333, 0.5, 0.3919], ["C", 0.0, 0.8333, 0.3919], ["C", 0.0, 0.3333, 0.3919], ["H", 0.1667, 0.6667, 0.3668], ["H", 0.3333, 0.0, 0.3668], ["H", 0.1667, 0.1667, 0.3668], ["H", 0.3333, 0.5, 0.3668], ["H", 0.5, 0.8333, 0.3668], ["H", 0.5, 0.3333, 0.3668], ["H", 0.6667, 0.6667, 0.3668], ["H", 0.8333, 0.0, 0.3668], ["H", 0.6667, 0.1667, 0.3668], ["H", 0.8333, 0.5, 0.3668], ["H", 0.0, 0.8333, 0.3668], ["H", 0.0, 0.3333, 0.3668], ["Si", 0.003, 0.5088, 0.9991], ["Si", 0.1678, 0.8365, 0.0006], ["Si", 0.9984, 0.0028, 0.9983], ["Si", 0.1655, 0.3379, 0.9981], ["Si", 0.3334, 0.6731, 0.0006], ["Si", 0.333, 0.1708, 0.9992], ["Si", 0.5021, 0.5008, 0.999], ["Si", 0.666, 0.8334, 0.0007], ["Si", 0.5037, 0.0044, 0.0013], ["Si", 0.6644, 0.334, 0.0014], ["Si", 0.8353, 0.6702, 0.0021], ["Si", 0.8317, 0.1721, 0.9994], ["C", 0.1674, 0.6708, 0.0158], ["C", 0.3344, 0.004, 0.0141], ["C", 0.1654, 0.1701, 0.0129], ["C", 0.3345, 0.5034, 0.0129], ["C", 0.5009, 0.8362, 0.0152], ["C", 0.4988, 0.335, 0.0154], ["C", 0.6666, 0.6673, 0.0149], ["C", 0.8333, 0.0043, 0.0138], ["C", 0.6679, 0.17, 0.0157], ["C", 0.8334, 0.5013, 0.0147], ["C", 0.0023, 0.8392, 0.015], ["C", 0.0003, 0.3384, 0.0134], ["Si", 0.1665, 0.6671, 0.0594], ["Si", 0.3333, 0.0006, 0.0588], ["Si", 0.1662, 0.1672, 0.0582], ["Si", 0.3334, 0.5002, 0.0583], ["Si", 0.5, 0.8336, 0.0593], ["Si", 0.4995, 0.3335, 0.0592], ["Si", 0.6662, 0.6662, 0.0591], ["Si", 0.8336, 0.0011, 0.0585], ["Si", 0.6671, 0.167, 0.0595], ["Si", 0.8335, 0.4998, 0.0591], ["Si", 0.0008, 0.835, 0.0591], ["Si", 0.0, 0.3343, 0.0584], ["C", 0.1667, 0.5, 0.0737], ["C", 0.3333, 0.8333, 0.0737], ["C", 0.1667, 1.0, 0.0737], ["C", 0.3333, 0.3333, 0.0737], ["C", 0.5, 0.6667, 0.0737], ["C", 0.5, 0.1667, 0.0737], ["C", 0.6667, 0.5, 0.0737], ["C", 0.8333, 0.8333, 0.0737], ["C", 0.6667, 1.0, 0.0737], ["C", 0.8333, 0.3333, 0.0737], ["C", 0.0, 0.6667, 0.0737], ["C", 0.0, 0.1667, 0.0737], ["Si", 0.1667, 0.5, 0.1181], ["Si", 0.3333, 0.8333, 0.1181], ["Si", 0.1667, 1.0, 0.1181], ["Si", 0.3333, 0.3333, 0.1181], ["Si", 0.5, 0.6667, 0.1181], ["Si", 0.5, 0.1667, 0.1181], ["Si", 0.6667, 0.5, 0.1181], ["Si", 0.8333, 0.8333, 0.1181], ["Si", 0.6667, 1.0, 0.1181], ["Si", 0.8333, 0.3333, 0.1181], ["Si", 0.0, 0.6667, 0.1181], ["Si", 0.0, 0.1667, 0.1181], ["C", 0.1667, 0.6667, 0.1329], ["C", 0.3333, 0.0, 0.1329], ["C", 0.1667, 0.1667, 0.1329], ["C", 0.3333, 0.5, 0.1329], ["C", 0.5, 0.8333, 0.1329], ["C", 0.5, 0.3333, 0.1329], ["C", 0.6667, 0.6667, 0.1329], ["C", 0.8333, 0.0, 0.1329], ["C", 0.6667, 0.1667, 0.1329], ["C", 0.8333, 0.5, 0.1329], ["C", 0.0, 0.8333, 0.1329], ["C", 0.0, 0.3333, 0.1329], ["Si", 0.1667, 0.6667, 0.1772], ["Si", 0.3333, 0.0, 0.1772], ["Si", 0.1667, 0.1667, 0.1772], ["Si", 0.3333, 0.5, 0.1772], ["Si", 0.5, 0.8333, 0.1772], ["Si", 0.5, 0.3333, 0.1772], ["Si", 0.6667, 0.6667, 0.1772], ["Si", 0.8333, 0.0, 0.1772], ["Si", 0.6667, 0.1667, 0.1772], ["Si", 0.8333, 0.5, 0.1772], ["Si", 0.0, 0.8333, 0.1772], ["Si", 0.0, 0.3333, 0.1772], ["C", 1.0, 0.5, 0.1919], ["C", 0.1667, 0.8333, 0.1919], ["C", 0.0, 0.0, 0.1919], ["C", 0.1667, 0.3333, 0.1919], ["C", 0.3333, 0.6667, 0.1919], ["C", 0.3333, 0.1667, 0.1919], ["C", 0.5, 0.5, 0.1919], ["C", 0.6667, 0.8333, 0.1919], ["C", 0.5, 1.0, 0.1919], ["C", 0.6667, 0.3333, 0.1919], ["C", 0.8333, 0.6667, 0.1919], ["C", 0.8333, 0.1667, 0.1919], ["Si", 1.0, 0.5, 0.2363], ["Si", 0.1667, 0.8333, 0.2363], ["Si", 0.0, 0.0, 0.2363], ["Si", 0.1667, 0.3333, 0.2363], ["Si", 0.3333, 0.6667, 0.2363], ["Si", 0.3333, 0.1667, 0.2363], ["Si", 0.5, 0.5, 0.2363], ["Si", 0.6667, 0.8333, 0.2363], ["Si", 0.5, 1.0, 0.2363], ["Si", 0.6667, 0.3333, 0.2363], ["Si", 0.8333, 0.6667, 0.2363], ["Si", 0.8333, 0.1667, 0.2363], ["C", 0.1667, 0.6667, 0.2511], ["C", 0.3333, 0.0, 0.2511], ["C", 0.1667, 0.1667, 0.2511], ["C", 0.3333, 0.5, 0.2511], ["C", 0.5, 0.8333, 0.2511], ["C", 0.5, 0.3333, 0.2511], ["C", 0.6667, 0.6667, 0.2511], ["C", 0.8333, 0.0, 0.2511], ["C", 0.6667, 0.1667, 0.2511], ["C", 0.8333, 0.5, 0.2511], ["C", 0.0, 0.8333, 0.2511], ["C", 0.0, 0.3333, 0.2511], ["H", 0.1667, 0.6667, 0.2762], ["H", 0.3333, 0.0, 0.2762], ["H", 0.1667, 0.1667, 0.2762], ["H", 0.3333, 0.5, 0.2762], ["H", 0.5, 0.8333, 0.2762], ["H", 0.5, 0.3333, 0.2762], ["H", 0.6667, 0.6667, 0.2762], ["H", 0.8333, 0.0, 0.2762], ["H", 0.6667, 0.1667, 0.2762], ["H", 0.8333, 0.5, 0.2762], ["H", 0.0, 0.8333, 0.2762], ["H", 0.0, 0.3333, 0.2762], ["O", 0.1758, 0.5481, 0.8093], ["Be", 0.8397, 0.6321, 0.7209], ["Be", 0.8694, 0.3332, 0.7492], ["Hf", 0.8505, 0.3295, 0.8774], ["Be", 0.8626, 0.2351, 0.8016], ["O", 0.5028, 0.0137, 0.6807], ["O", 0.0257, 0.0938, 0.8414], ["O", 0.9678, 0.7129, 0.9149], ["Hf", 0.9855, 0.5353, 0.8138], ["O", 0.7694, 0.9735, 0.7429], ["O", 0.1631, 0.2981, 0.6816], ["Be", 0.7194, 0.8068, 0.7362], ["O", 0.8591, 0.9163, 0.7963], ["O", 0.7951, 0.9726, 0.9193], ["Hf", 0.1659, 0.3274, 0.7595], ["Be", 0.1862, 0.0632, 0.754], ["Be", 0.6504, 0.9201, 0.9372], ["O", 0.088, 0.7355, 0.79], ["O", 0.8198, 0.1821, 0.9604], ["Hf", 0.9867, 0.1714, 0.925], ["O", 0.191, 0.8164, 0.8473], ["O", 0.6639, 0.8218, 0.9628], ["O", 0.5368, 0.5967, 0.8473], ["O", 0.3787, 0.5455, 0.9091], ["O", 0.2664, 0.5471, 0.7471], ["Be", 0.201, 0.2102, 0.867], ["O", 0.6506, 0.6517, 0.9114], ["O", 0.518, 0.8654, 0.9143], ["O", 0.3443, 0.0508, 0.9093], ["O", 0.1106, 0.1533, 0.7289], ["O", 0.0164, 0.3664, 0.7355], ["Hf", 0.5565, 0.9419, 0.8258], ["O", 0.64, 0.5867, 0.7837], ["Be", 0.0185, 0.0631, 0.805], ["O", 0.8388, 0.776, 0.7285], ["O", 0.1806, 0.8234, 0.6809], ["O", 0.9279, 0.3076, 0.8342], ["O", 0.862, 0.1516, 0.6816], ["Hf", 0.5482, 0.731, 0.8848], ["Hf", 0.3291, 0.5214, 0.8306], ["Be", 0.3031, 0.1739, 0.9225], ["O", 0.2268, 0.7128, 0.9036], ["Hf", 0.6795, 0.0358, 0.7107], ["Be", 0.3195, 0.209, 0.8127], ["Be", 0.4969, 0.5018, 0.9227], ["O", 0.5156, 0.009, 0.9628], ["O", 0.6923, 0.35, 0.8566], ["O", 0.9779, 0.1869, 0.7848], ["O", 0.9893, 0.0018, 0.9594], ["Hf", 0.1233, 0.5689, 0.7156], ["O", 0.5142, 0.0446, 0.8572], ["O", 0.5087, 0.4784, 0.961], ["Hf", 0.5078, 0.2136, 0.8758], ["Hf", 0.8409, 0.809, 0.9288], ["O", 0.6426, 0.8376, 0.6813], ["O", 0.685, 0.2232, 0.909], ["O", 0.6463, 0.3436, 0.6798], ["Be", 0.2212, 0.8377, 0.8104], ["O", 0.3402, 0.6541, 0.6834], ["O", 0.9922, 0.9922, 0.683], ["O", 0.3323, 0.206, 0.8499], ["O", 0.8027, 0.6236, 0.6815], ["Be", 0.8217, 0.0259, 0.7788], ["Hf", 0.3508, 0.8934, 0.9318], ["Be", 0.4156, 0.0855, 0.7804], ["Be", 0.9825, 0.9018, 0.7157], ["O", 0.4967, 0.947, 0.7363], ["O", 0.1766, 0.1072, 0.7895], ["O", 0.1906, 0.3544, 0.8557], ["O", 0.1658, 0.8285, 0.9615], ["O", 0.914, 0.8781, 0.8819], ["O", 0.3352, 0.3954, 0.7947], ["Hf", 0.9964, 0.7472, 0.8692], ["Be", 0.2647, 0.2502, 0.7053], ["O", 0.549, 0.71, 0.732], ["O", 0.3475, 0.1885, 0.9608], ["O", 0.8637, 0.3737, 0.7835], ["O", 0.3861, 0.7271, 0.8548], ["O", 0.1109, 0.9112, 0.7358], ["Hf", 0.3269, 0.9616, 0.7131], ["Be", 0.506, 0.3278, 0.9496], ["O", 0.8629, 0.674, 0.8324], ["O", 0.0015, 0.4888, 0.6786], ["O", 0.3805, 0.9354, 0.7969], ["O", 0.4689, 0.3334, 0.9132], ["Be", 0.0204, 0.2393, 0.8494], ["O", 0.8575, 0.6806, 0.9642], ["Hf", 0.4151, 0.7493, 0.7584], ["O", 0.6694, 0.4628, 0.7286], ["Be", 0.0232, 0.1516, 0.6963], ["O", 0.5168, 0.5269, 0.6811], ["O", 0.3538, 0.3553, 0.7338], ["O", 0.9712, 0.6152, 0.7332], ["Be", 0.0857, 0.7583, 0.7529], ["O", 0.7188, 0.0764, 0.7987], ["Be", 0.2674, 0.7526, 0.8681], ["Hf", 0.7175, 0.7265, 0.8177], ["O", 0.6983, 0.886, 0.8516], ["O", 0.0177, 0.5406, 0.9608], ["O", 0.469, 0.2371, 0.7958], ["Be", 0.6861, 0.3363, 0.7136], ["O", 0.7306, 0.2368, 0.7288], ["O", 0.5085, 0.7536, 0.7988], ["O", 0.166, 0.1755, 0.9053], ["O", 0.2406, 0.7692, 0.7386], ["Be", 0.7013, 0.2212, 0.9444], ["Be", 0.5042, 0.6727, 0.696], ["Be", 0.883, 0.9979, 0.8645], ["O", 0.3252, 0.6844, 0.9623], ["Be", 0.6422, 0.4948, 0.6923], ["O", 0.6457, 0.3158, 0.9627], ["Be", 0.0, 0.6763, 0.9486], ["Hf", 0.509, 0.4001, 0.7655], ["O", 0.3183, 0.1534, 0.684], ["Hf", 0.2016, 0.5312, 0.9295], ["O", 0.359, 0.1029, 0.7476], ["O", 0.1535, 0.3451, 0.9592], ["O", 0.9093, 0.1578, 0.8797], ["O", 0.0147, 0.3757, 0.9117], ["O", 0.9798, 0.5448, 0.8625]]}, "definitions": "The barrier for holes is the channel's valence edge less the insulator's, and that for electrons is the insulator's conduction edge less the channel's. By our own rule, the glass's valence edge passes over one filled level for every 20 anions, which in oxides usually puts it 0.2 to 0.7 eV under the highest, and with nitrogen can put it further. Its conduction edge passes over up to as many empty levels that are spread over fewer than ten atoms.", "run_times": ["r²SCAN and HSE06 on the channel's crystal (8 atoms): 8 s on 16 vCPUs (Intel Xeon).", "melt, quench and vibrations of the glass with PET-MAD, 6 runs (120 atoms): 1,316 to 4,186 s each on 4 vCPUs (AMD EPYC, Intel Xeon).", "r²SCAN relaxation of the glass in the DFT code, 6 runs (120 atoms): 196 to 1,055 s each on 16 vCPUs (AMD EPYC, Intel Xeon).", "levels of the glass in the DFT code, once with HSE06 and twice with dielectric-dependent PBE0, 6 runs (120 atoms): 458 to 954 s each on 16 vCPUs (AMD EPYC, Intel Xeon).", "melt and quench of the insulator on the channel with PET-MAD, 10 runs (288 atoms): 1,137 to 2,599 s each on 16 vCPUs (AMD EPYC).", "r²SCAN relaxation of the stack in the DFT code, 10 runs (384 atoms): 212 to 496 s each on 16 vCPUs (Intel Xeon)."]}